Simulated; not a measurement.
{"formula": "TiFeNiSn", "space_group": "F-43m", "property": "relaxed structure and formation energy", "method": {"name": "r²SCAN", "program": "dft", "known_error": "On magnetic metals in our tests, it missed measured formation enthalpies by 0.08 eV per atom and volumes by 2% on average. Its competing phases and elements may have used any of our builds. Put on one zero, their energies agreed within 0.13 meV per atom in nine of ten, but about one magnetic run in fifty ended in another state."}, "notes": ["A learned potential took the relaxation's first steps, and DFT finished it. No distortion of lower symmetry was looked for, except any that an order of spins or orbitals brings, so the crystal may be unstable against one.", "The values with spin–orbit coupling rest on a further run, with no atom moved and the spins started along c. All the others leave it out.", "The hull is built from a list of measured and predicted phases of these elements, in the same method. Most of those were relaxed by a learned potential and then loosely by DFT, which in a few left the potential's cell as it was.", "In our tests the cohesive energies of 22 transition metals missed by 0.4 eV per atom on average, and a compound carries its elements' errors in proportion.", "The states at the Fermi level are averaged over about 0.1 eV.", "Our list of phases has no other structure of this formula, so none was compared.", "r²SCAN puts the magnetic metals Cr, Fe and Co too low in energy beside many of their compounds, so one that has been made can seem unstable, most of all where that element is among its competing phases. In our tests, the formation energies of CoSb, Co₂P, Zr₂Co, HfCo₂, FeGe, FeSi and Cr₃Si lay about 0.1 to 0.2 eV per atom above measured ones, but those of Pt's alloys with Cr or Fe (CrPt₃, FePt, FePt₃ and Fe₃Pt) lay about as far below. r²SCAN puts grey tin, the reference for Sn, about 0.1 eV per atom too far below white tin, the metal (against the real difference in Mehl et al., arXiv:2010.07168). So a metal's formation energy can be about 0.1 eV too high for each Sn atom, as our fit to measured intermetallics also finds, with a wide scatter. That changes its energy above the hull only where elemental Sn is a competing phase.", "r²SCAN can give a metal moments that are too large, or that the real one lacks, and can choose the wrong order."], "caution": "Some of these results are doubtful; see the notes after them.", "values": {"formation_energy_eV_per_atom": -0.285, "energy_above_hull_meV_per_atom": 150, "cohesive_energy_eV_per_atom": 4.6, "band_gap_eV": 0.0, "states_at_fermi_level_per_eV_per_atom": 0.55, "unenhanced_sommerfeld_coefficient_mJ_per_K2_per_mol_of_atoms": 1.3, "density_g_per_cm3": 8.21, "volume_Å3_per_atom": 14.21, "magnetic_order": "antiferromagnetic", "kind_of_order_is_decided_in_this_method": true, "net_moment_μB_per_formula_unit": 0.0, "formation_energy_with_spin_orbit_eV_per_atom": -0.285, "band_gap_with_spin_orbit_eV": 0.0, "states_at_fermi_level_with_spin_orbit_per_eV_per_atom": 0.55, "dimensions_of_bonding": 3, "is_polar": false, "nearest_neighbours_Å": {"Fe–Sn": 2.64, "Ti–Fe": 2.64, "Ti–Ni": 2.64}, "neighbours": {"Ti": "4 Ni at 2.64 Å, 4 Fe at 2.64 Å and 6 Sn at 3.05 Å", "Fe": "4 Ti at 2.64 Å, 4 Sn at 2.64 Å and 6 Ni at 3.05 Å", "Ni": "4 Ti at 2.64 Å, 4 Sn at 2.64 Å and 6 Fe at 3.05 Å", "Sn": "4 Fe at 2.64 Å, 4 Ni at 2.64 Å and 6 Ti at 3.05 Å"}, "lowest_mixture_of_other_formulas": [{"formula": "TiNiSn", "space_group": "F-43m", "share_of_atoms": 0.75, "formation_energy_eV_per_atom": -0.581, "structure_is_from": "the Materials Project"}, {"formula": "Fe", "share_of_atoms": 0.25}], "energy_above_that_mixture_meV_per_atom": 150}, "structure": {"cell": {"a": 6.104}, "sites": [["Ti", "4a", 0, 0, 0], ["Fe", "4c", 0.25, 0.25, 0.25], ["Ni", "4d", 0.75, 0.75, 0.75], ["Sn", "4b", 0.5, 0.5, 0.5]], "relaxed_in": "r²SCAN", "before_relaxation": {"source": "a calculated one from the Open Quantum Materials Database", "space_group": "F-43m", "cell": {"a": 6.074}, "sites": [["Ti", "4a", 0, 0, 0], ["Fe", "4c", 0.25, 0.25, 0.25], ["Ni", "4d", 0.75, 0.75, 0.75], ["Sn", "4b", 0.5, 0.5, 0.5]]}}, "notes_on_the_results": {"notes": ["The formation energy is relative to ω-Ti (lower in r²SCAN than its usual form), ferromagnetic bcc Fe, ferromagnetic fcc Ni and grey Sn.", "In its magnetic order, a distortion strains the crystal by up to 0.3%, which is averaged out in the structure that is given."]}, "run_times": {"relaxation_and_ground_state": ["The learned potential PET-OMat, first guess at the structure, which DFT may not use (4 atoms): 7 s on 4 vCPUs (AMD EPYC).", "r²SCAN single point, 10 runs: from 8 s (4 atoms, 6×6×6 k-mesh, spin-polarised) to 44 s (8 atoms, 512 k-points, spin-polarised, light settings) on 4 vCPUs (Intel Xeon), summing to 3.5 min.", "r²SCAN single point, 2 runs (spin-polarised): 21 s (8 atoms, 2,048 k-points) and 24 s (16 atoms, 256 k-points, light settings) on 16 vCPUs.", "r²SCAN relaxation (4 atoms, 9×9×9 k-mesh, spin-polarised, 5 steps): 19 s on 4 vCPUs (Intel Xeon).", "r²SCAN relaxation, 2 runs (spin-polarised): 15 s (4 atoms, 16×16×16 k-mesh, 4 steps) and 68 s (8 atoms, 2,048 k-points, 5 steps) on 16 vCPUs (Intel Xeon).", "r²SCAN single point, 2 runs (4 atoms, spin-polarised, light settings): 22 s (9×9×9 k-mesh) and 33 s (864 k-points) on 4 vCPUs (Intel Xeon).", "r²SCAN single point with band energies (8 atoms, 2,048 k-points, bands at 193 k-points, spin-polarised): 42 s on 16 vCPUs (AMD EPYC).", "r²SCAN single point with density of states (8 atoms, 245 k-points, 1,960-point k-mesh for the density of states, spin-polarised): 10 s on 16 vCPUs (AMD EPYC).", "r²SCAN+SOC single point with density of states (8 atoms, 245 k-points, 1,960-point k-mesh for the density of states): 18 s on 16 vCPUs (AMD EPYC).", "Together these used 72 vCPU-minutes."]}}